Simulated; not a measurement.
{"formula": "Ca3GaAlSn2", "space_group": "Imm2", "property": "electric field gradients and quadrupole couplings", "method": {"name": "r²SCAN", "program": "dft", "known_error": "In our tests on 74 crystals, 83 quadrupole couplings of various elements lay typically 10% from the measured ones, and within 25% four times in five, though small ones can be far off."}, "notes": ["The gradients are for atoms at rest. Vzz is the tensor's principal value of largest size. A coupling is the size of eQVzz/h, for the isotope's tabulated quadrupole moment Q (Stone, IAEA, INDC(NDS)-0833, 2021). A site's number counts its element's sites in the structure's order.", "Spin–orbit coupling is left out, which can move the gradients at and beside Sn. In our tests it moved some heavy elements' by next to nothing, and Bi's in Bi₂Se₃ by over half."], "values": {"sites": {"Ca1": {"Vzz_1e21_V_per_m2": -0.38, "asymmetry": 0.24, "isotope": "43Ca", "quadrupole_coupling_size_MHz": 0.378, "highest_NQR_line_MHz": 0.08}, "Ca2": {"Vzz_1e21_V_per_m2": 0.19, "asymmetry": 0.19, "isotope": "43Ca", "quadrupole_coupling_size_MHz": 0.183, "highest_NQR_line_MHz": 0.039}, "Ca3": {"Vzz_1e21_V_per_m2": -1.08, "asymmetry": 0.03, "isotope": "43Ca", "quadrupole_coupling_size_MHz": 1.07, "highest_NQR_line_MHz": 0.229}, "Ga": {"Vzz_1e21_V_per_m2": -4.54, "asymmetry": 0.01, "isotope": "69Ga", "quadrupole_coupling_size_MHz": 18.8, "highest_NQR_line_MHz": 9.39}, "Al": {"Vzz_1e21_V_per_m2": -1.49, "asymmetry": 0.42, "Vzz_axis": "along c (towards a neighbouring Ga)", "isotope": "27Al", "quadrupole_coupling_size_MHz": 5.28, "highest_NQR_line_MHz": 1.54}, "Sn1": {"Vzz_1e21_V_per_m2": -7.4, "asymmetry": 0.7}, "Sn2": {"Vzz_1e21_V_per_m2": -3.45, "asymmetry": 0.18}}}, "structure": {"cell": {"a": 4.356, "b": 4.678, "c": 19.03}, "sites": [["Ca", "2a", 0, 0, 0], ["Ca", "2a", 0, 0, 0.3638], ["Ca", "2b", 0, 0.5, 0.6786], ["Ga", "2b", 0, 0.5, 0.117], ["Al", "2b", 0, 0.5, 0.2445], ["Sn", "2a", 0, 0, 0.5356], ["Sn", "2a", 0, 0, 0.8261]], "relaxed_in": "r²SCAN", "starting_structure": "a calculated one from the Open Quantum Materials Database"}, "ground_state": {"method": "r²SCAN", "program": "dft", "energy_above_hull_meV_per_atom": 5, "magnetic_order": "none"}, "notes_on_the_results": {"notes": ["By Löwdin's projections, Al's p orbital along the axis of Vzz holds 0.79 electrons, and the two across it 0.80 each on average. These counts move charge from anions to cations, so they compare only between sites with like neighbours, and to about 0.03 electron. In our tests an imbalance of under 0.2 electron followed the gradient poorly.", "At Ca1, Ca2, Ca3, Ga, Sn1 and Sn2, a coarser mesh of k-points may change the gradient by up to a quarter, or by 0.04 × 10²¹ V/m² where it is small."]}, "run_times": {"this_property": ["r²SCAN single point with electric field gradients, 2 runs (7 atoms): 15 s (1,125 k-points) and 39 s (2,160 k-points) on 16 vCPUs (AMD EPYC).", "r²SCAN single point (7 atoms, 512 k-points): 43 s on 4 vCPUs (AMD EPYC).", "Together these used 17 vCPU-minutes."]}}